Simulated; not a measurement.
{"formula": "C19H15NO2", "space_group": "P-1", "property": "relaxed structure and formation energy", "method": {"name": "r²SCAN+rVV10", "program": "dft", "known_error": "On molecular and organic crystals with hydrogen in our tests, none with a Hubbard U, it put 14 formation energies 0.1 eV per atom below their measured enthalpies, and made volumes 5% too small, on average. Its competing phases and elements may have used any of our builds. Put on one zero, their energies agreed within 0.13 meV per atom in nine of ten, but about one magnetic run in fifty ended in another state."}, "notes": ["The hull is built from a list of measured and predicted phases of these elements, in the same method. Most of those were relaxed by a learned potential and then loosely by DFT, which in a few left the potential's cell as it was.", "The formation energy leaves out zero-point energy, which matters with so much hydrogen.", "The cohesive energy is relative to free atoms, and not to free molecules.", "An organic compound can lie far above the hull and still keep, since its bonds change only over high barriers.", "The groups are judged by their atoms' distances, and leave out bonds to metals.", "A label such as C1 counts that element's sites, in the structure's order.", "The formation energy is relative to graphite, H₂ molecules, O₂ molecules and N₂ molecules.", "Our list of phases has no other structure of this formula, so none was compared.", "In a crystal of molecules, the gap in r²SCAN+rVV10 was typically 35 to 45% narrower than by G₀W₀ in our tests."], "structure": {"cell": {"a": 8.922, "b": 9.222, "c": 9.431, "alpha": 85.24, "beta": 80.4, "gamma": 63.84}, "sites": [["C", "2i", 0.0348, 0.3882, 0.2225], ["C", "2i", 0.0734, 0.9057, 0.6788], ["C", "2i", 0.0823, 0.456, 0.3241], ["C", "2i", 0.1404, 0.8336, 0.8139], ["C", "2i", 0.1619, 0.273, 0.1283], ["C", "2i", 0.1767, 0.9271, 0.9007], ["C", "2i", 0.1784, 0.672, 0.8556], ["C", "2i", 0.2513, 0.4069, 0.3333], ["C", "2i", 0.2542, 0.8628, 0.0213], ["C", "2i", 0.2541, 0.2791, 0.7347], ["C", "2i", 0.2595, 0.6078, 0.9757], ["C", "2i", 0.269, 0.4245, 0.7284], ["C", "2i", 0.2982, 0.7012, 0.0574], ["C", "2i", 0.3307, 0.2241, 0.139], ["C", "2i", 0.3772, 0.2902, 0.2415], ["C", "2i", 0.3899, 0.1389, 0.6803], ["C", "2i", 0.4224, 0.4251, 0.6663], ["C", "2i", 0.4417, 0.7163, 0.3862], ["C", "2i", 0.4566, 0.8607, 0.3795], ["H", "2i", -0.0133, 0.5463, 0.3968], ["H", "2i", 0.0006, 0.9001, 0.4345], ["H", "2i", 0.1281, 0.2222, 0.0463], ["H", "2i", 0.1423, 0.0522, 0.8706], ["H", "2i", 0.1355, 0.2771, 0.7813], ["H", "2i", 0.2795, 0.9374, 0.088], ["H", "2i", 0.2883, 0.4835, 1.0063], ["H", "2i", 0.2841, 0.4593, 0.4152], ["H", "2i", 0.3592, 0.6486, 0.1513], ["H", "2i", 0.3237, 0.7129, 0.4332], ["H", "2i", 0.3763, 0.0274, 0.6858], ["H", "2i", 0.3508, 0.972, 0.4194], ["H", "2i", 0.4268, 0.1353, 0.0643], ["H", "2i", 0.4346, 0.5374, 0.6595], ["H", "2i", 0.5092, 0.2525, 0.2487], ["O", "2i", 0.0356, 0.0611, 0.663], ["O", "2i", 0.0592, 0.8277, 0.586], ["N", "2i", 0.1353, 0.5695, 0.7839]], "relaxed_in": "r²SCAN+rVV10", "before_relaxation": {"source": "a measured one from the Crystallography Open Database", "space_group": "P-1", "cell": {"a": 9.145, "b": 9.427, "c": 9.889, "alpha": 85.19, "beta": 82.64, "gamma": 62.45}, "sites": [["C", "2i", 0.0303, 0.3737, 0.2222], ["C", "2i", 0.0761, 0.9098, 0.6759], ["C", "2i", 0.083, 0.4174, 0.3287], ["C", "2i", 0.1426, 0.8415, 0.8082], ["C", "2i", 0.1483, 0.2844, 0.1208], ["C", "2i", 0.1757, 0.9351, 0.8892], ["C", "2i", 0.1798, 0.6847, 0.8523], ["C", "2i", 0.2483, 0.3737, 0.3338], ["C", "2i", 0.25, 0.8745, 0.0073], ["C", "2i", 0.2555, 0.3003, 0.7323], ["C", "2i", 0.2559, 0.6254, 0.9706], ["C", "2i", 0.2691, 0.4415, 0.7285], ["C", "2i", 0.2922, 0.7184, 0.0469], ["C", "2i", 0.3142, 0.2386, 0.1282], ["C", "2i", 0.3644, 0.2836, 0.2341], ["C", "2i", 0.3856, 0.1626, 0.6812], ["C", "2i", 0.4161, 0.4391, 0.672], ["C", "2i", 0.453, 0.7005, 0.3774], ["C", "2i", 0.4676, 0.8397, 0.3724], ["H", "2i", 0, 0.475, 0.398], ["H", "2i", 0.009, 0.908, 0.443], ["H", "2i", 0.111, 0.258, 0.044], ["H", "2i", 0.152, 0.04, 0.852], ["H", "2i", 0.152, 0.305, 0.773], ["H", "2i", 0.274, 0.939, 0.059], ["H", "2i", 0.278, 0.522, 0.996], ["H", "2i", 0.279, 0.41, 0.405], ["H", "2i", 0.344, 0.676, 0.13], ["H", "2i", 0.355, 0.694, 0.415], ["H", "2i", 0.373, 0.064, 0.684], ["H", "2i", 0.374, 0.94, 0.413], ["H", "2i", 0.403, 0.177, 0.052], ["H", "2i", 0.427, 0.539, 0.669], ["H", "2i", 0.48, 0.258, 0.237], ["O", "2i", 0.0227, 0.0635, 0.6604], ["O", "2i", 0.077, 0.8282, 0.5851], ["N", "2i", 0.1385, 0.5836, 0.7828]]}}, "values": {"formation_energy_eV_per_atom": -0.098, "energy_above_hull_meV_per_atom": 185, "cohesive_energy_eV_per_atom": 5.29, "band_gap_eV": 2.01, "gap_is_direct": false, "least_direct_gap_eV": 2.07, "density_g_per_cm3": 1.4, "volume_Å3_per_atom": 9.28, "magnetic_order": "none", "covalent_groups_of_non_metals_per_formula_unit": {"C19H15NO2": 1}, "dimensions_of_bonding": 0, "is_polar": false, "nearest_neighbours_Å": {"H–O": 1.01, "C–H": 1.08, "C–O": 1.23, "C–C": 1.38, "C–N": 1.4}, "neighbours": {"C1, C7 and C12": "2 C at 1.39 to 1.41 Å and 1 N at 1.40 to 1.42 Å", "C2": "2 O at 1.23 and 1.32 Å (122° apart) and 1 C at 1.48 Å", "C3, C5, C6, C8, C9, C10, C11, C13, C14, C15, C16, C17, C18 and C19": "1 H at 1.08 to 1.09 Å and 2 C at 1.38 to 1.40 Å (C–C–C 119 to 122°)", "C4": "3 C (1 at 1.40, 1 at 1.41 and 1 at 1.48 Å)", "H1, H3, H4, H5, H6, H7, H8, H9, H10, H11, H12, H13, H14 and H15": "1 C at 1.08 to 1.09 Å", "H2": "1 O at 1.01 Å, facing 1 O at 1.60 Å (O–H···O 176°)", "O1": "1 H at 1.01 Å and 1 C at 1.32 Å", "O2": "1 C at 1.23 Å", "N": "3 C (1 at 1.40, 1 at 1.41 and 1 at 1.42 Å)"}, "lowest_mixture_of_other_formulas": [{"formula": "C", "share_of_atoms": 0.46}, {"formula": "CH4", "space_group": "I-43m", "share_of_atoms": 0.27, "formation_energy_eV_per_atom": -0.258, "structure_is_from": "the Materials Project"}, {"formula": "NH3·H2O", "space_group": "Pbca", "share_of_atoms": 0.189, "formation_energy_eV_per_atom": -0.675}, {"formula": "H2O", "space_group": "R-3", "share_of_atoms": 0.081, "formation_energy_eV_per_atom": -1.067, "structure_is_from": "the Materials Project"}], "energy_above_that_mixture_meV_per_atom": 185}, "measured": ["Measured at an unlisted temperature: a = 9.145 Å, b = 9.427 Å, c = 9.889 Å, α = 85.19°, β = 82.64° and γ = 62.45° (Acta Crystallographica C, 2001; COD 2012156). The relaxed volume is 8.4% smaller. In the measured cell, the relaxed fractional coordinates put the farthest atom 0.62 Å from its measured place."], "notes_on_the_results": {"notes": ["DFT reaches this structure both by itself and after a learned potential has taken the relaxation's first steps. No distortion of lower symmetry was looked for, except any that an order of spins or orbitals brings, so the crystal may be unstable against one.", "Its volume ends 8% smaller than in the measured structure from which it began. The calculation leaves out thermal and zero-point expansion.", "The strongest bonds, judged by their lengths, form separate C₁₉H₁₅O₂N groups, and the shortest contact between those is H–O at 1.60 Å. Between atoms other than H it is O–O at 2.60 Å.", "No moments survive from a start with parallel spins.", "The band gap is indirect, from Γ to the zone-boundary point k = (0.5, 0, 0). The least direct gap lies at the zone-boundary point k = (0.5, 0, 0). Here k is in the reciprocal axes of the conventional cell."]}, "run_times": {"relaxation_and_ground_state": ["The learned potential PET-MAD, first guess at the structure, which DFT may not use (74 atoms): 74 s on 4 vCPUs (AMD EPYC).", "r²SCAN+rVV10 single point, 2 runs (74 atoms, 18 k-points, spin-polarised): 12 s each on 16 vCPUs (AMD EPYC).", "r²SCAN+rVV10 relaxation, 4 runs (74 atoms): from 18 s (8 k-points, 11 steps) to 40 s (18 k-points, 16 steps) on 16 vCPUs, summing to 1.9 min.", "r²SCAN+rVV10 single point with band energies, 3 runs (74 atoms, 18 k-points): from 11 s (bands at 15 k-points) to 31 s (bands at 96 k-points) on 16 vCPUs (AMD EPYC), summing to 55 s.", "Together these used 56 vCPU-minutes."]}}